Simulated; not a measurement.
{"material": "Al0.67Sc0.33N with Ga on 8.33% of the cation sites, as a (0001) film at +3% biaxial strain", "series": ["Al0.67Sc0.33N with 4 X on cation sites, in a cell of 48 formula units, as a film at +3% strain: the element X changes", "Al0.67Sc0.33N with 4 Ga on cation sites, in a cell of 48 formula units, as a film: the strain changes", "Al0.67Sc0.33N with n Ga on cation sites, in a cell of 48 formula units, as a film at +3% strain: the number n changes"], "method": "Plane-wave PAW DFT in our DFT code, with static nuclei, in a neutral periodic cell of 48 formula units, Al28Sc16Ga4N48. Structures were searched with the learned potential PET-MAD, which also proposed the steps, and relaxed on r²SCAN+rVV10's forces at the k-point (¼, ¼, ¼). Values in r²SCAN, PBEsol and LDA are each relaxed again in that functional, on its own lattice, and HSE06's are single points on the r²SCAN+rVV10 structures. Energies, gaps and charges are taken on four k-points that include Γ, after a search for lower electronic states, which also tries spin in the main method, and in the others if the gap is narrow. A gap is between the last filled and the first empty level there, a defect's included. The smooth cutoff is centred at 570 eV, or 510 eV in HSE06. The film is a bulk cell with no surfaces, whose plane is held at this strain from the same composition's stress-free wurtzite phase (positive is tensile). Its height is free. The cations are in one fixed quasi-random arrangement. Coordinations are Hoppe's effective ones, with their weighted bond lengths. The dopants' and vacancies' sites aren't searched again in the reversed state, so it can differ in energy. Uniform reversal is a climbing elastic band on which the columns of atoms along c are held in step. The atoms are otherwise free. A barrier is its top over the starting state. That top wasn't tested for a second unstable direction, so a lower way may lie beside it. The polarisation is half the charge that a reversal moves along c, by Berry phases. Those phases, and the images' and the reversed state's energies, are at (¼, ¼, ¼). The steepest slope is the field along c at which the band's own path would run downhill throughout. Nothing is relaxed in a field, so it only estimates the intrinsic coercive field. Real films switch by nuclei and moving walls, at lower fields. The free path holds no atoms, and its barrier depends on the cell's size. It was searched with PET-MAD, on which its way between the saddles rests. The other methods have only the saddle that is highest in the main one.", "known_errors": ["The checks against measurements give mean differences, for r²SCAN+rVV10 unless another method is named. Our marks were set beforehand. A value's is in brackets, and changes between compositions or stresses have to be within 50% of their size, with 80% going the right way.", "The polarisation, against the remanent one of AlScN, AlBN, AlYN, AlGdN, GaScN and ZnMgO films: 7% off on 15 values (mark 10%); the changes are 37% off; 6 of 6 go the right way. This met our marks.", "The steepest slope of a uniform reversal's energy against its polarisation, in stress-free cells, against alloy films' coercive fields: 4.0 times as large on 9 values (mark 50%). This missed our marks. In clamped AlScN it's 6 times. Films switch by nuclei and moving walls.", "That slope's relative changes, against those of coercive fields: the changes are 39% off; 12 of 14 go the right way. This met our marks.", "Barriers have no measured values. Other dopants weren't checked, nor the effects of vacancies.", "VASP's r²SCAN+rVV10 differs by 1% on 6 barriers (of 228 meV per formula unit on average).", "In undoped crystals, on 24 barriers (of 409 meV per formula unit on average), the differences from the RPA are 3% for r²SCAN+rVV10, 4% for r²SCAN, 8% for PBEsol, 4% for LDA and 2% for HSE06.", "The free path is searched twice, the second time harder, and the lower sound one is kept. ", "Our DFT code warns that the Berry phases' mesh is coarse, but 2×2×4 k-points changed 7 polarisations by 0.2% at most.", "Another quasi-random arrangement of the dopants changed 12 uniform barriers by 4% on average, and 19 meV per formula unit at most."], "starting_state": {"r²SCAN+rVV10": {"a_A": 3.364, "c_A": 4.804, "c_over_a": 1.428, "mean_u": 0.4149, "least_and_most_buckling_of_a_column_A": [0.19, 0.51], "volume_per_cation_site_A3": 23.54, "by_element": {"Al": {"coordination": 4.0, "bond_A": 1.927, "bader_charge_e": 2.49}, "Sc": {"coordination": 4.2, "bond_A": 2.11, "bader_charge_e": 1.9}, "Ga": {"coordination": 3.9, "bond_A": 1.979, "bader_charge_e": 1.63}, "N": {"coordination": 3.8, "bond_A": 1.974, "bader_charge_e": -2.22}}, "mean_stress_in_the_plane_GPa": 7.4}, "gap_eV": {"r²SCAN+rVV10": 2.91, "HSE06": 3.77}}, "uniform_reversal": {"by the layered hexagonal structure": {"motion": "Each buckled layer flattens, and buckles the other way.", "barrier_meV_per_formula_unit": {"r²SCAN+rVV10": 82.5, "r²SCAN": 93.4, "PBEsol": 53.3, "LDA": 44.7, "HSE06": 84.2}, "polarisation_uC_per_cm2": {"r²SCAN+rVV10": 88.0, "r²SCAN": 90.1, "PBEsol": 83.4, "LDA": 81.5}, "steepest_slope_as_a_field_there_and_back_MV_per_cm": {"r²SCAN+rVV10": [10.8, 10.7], "r²SCAN": [11.8, 11.7], "PBEsol": [7.5, 7.4], "LDA": [6.8, 6.6]}, "reversed_state's_energy_meV_per_formula_unit": {"r²SCAN+rVV10": 2.9, "r²SCAN": 2.8, "PBEsol": 3.0, "LDA": 3.3}, "r²SCAN+rVV10": {"anions'_mean_travel_against_the_cations_A": 0.821, "effective_charge_of_an_anion_over_that_travel_e": -3.15, "images": {"charge_switched_uC_per_cm2": [0.0, 7.8, 16.9, 28.3, 43.5, 64.1, 89.2, 114.0, 133.3, 148.0, 159.2, 168.2, 176.0], "energy_meV_per_formula_unit": [0.0, 5.4, 18.3, 36.2, 56.7, 74.7, 82.1, 74.5, 57.7, 38.2, 20.8, 8.0, 2.9], "largest_force_left_eV_per_A": 0.03}}, "top": {"r²SCAN+rVV10": {"a_A": 3.364, "c_A": 4.391, "c_over_a": 1.305, "mean_u": 0.5014, "least_and_most_buckling_of_a_column_A": [-0.01, 0.0], "volume_per_cation_site_A3": 21.52, "by_element": {"Al": {"coordination": 4.2, "bond_A": 1.935, "bader_charge_e": 2.51}, "Sc": {"coordination": 4.7, "bond_A": 2.089, "bader_charge_e": 1.87}, "Ga": {"coordination": 4.0, "bond_A": 1.963, "bader_charge_e": 1.68}, "N": {"coordination": 4.2, "bond_A": 1.982, "bader_charge_e": -2.23}}, "mean_stress_in_the_plane_GPa": -8.6}, "gap_eV": {"r²SCAN+rVV10": 1.9, "HSE06": 2.71}}}}, "lowest_free_path_found": {"search": "PET-MAD relaxed 10 paths, towards 1 reversed state. The one that was kept, by its r²SCAN+rVV10 top, began as the route by the layered hexagonal structure, taken as a moving front. It has 12 high summits in PET-MAD, of which r²SCAN+rVV10 refined 1.", "barrier_meV_per_formula_unit": {"r²SCAN+rVV10": 46.1, "r²SCAN": 46.9, "PBEsol": 39.6, "LDA": 37.3, "HSE06": 45.1}, "r²SCAN+rVV10": {"barrier_eV_per_cell": 2.21, "barrier_over_the_lowest_uniform_one": 0.56, "columns_at_the_top": {"under a fifth of the way": 11, "on their way": 3, "over four fifths of the way": 10}}, "top": {"r²SCAN+rVV10": {"a_A": 3.364, "c_A": 4.748, "c_over_a": 1.411, "mean_u": 0.4958, "least_and_most_buckling_of_a_column_A": [-0.48, 0.48], "volume_per_cation_site_A3": 23.26, "by_element": {"Al": {"coordination": 3.9, "bond_A": 1.919, "bader_charge_e": 2.5}, "Sc": {"coordination": 4.3, "bond_A": 2.117, "bader_charge_e": 1.9}, "Ga": {"coordination": 3.9, "bond_A": 1.961, "bader_charge_e": 1.64}, "N": {"coordination": 3.8, "bond_A": 1.969, "bader_charge_e": -2.22}}, "mean_stress_in_the_plane_GPa": 4.1}, "gap_eV": {"r²SCAN+rVV10": 2.55, "HSE06": 3.4}}}, "changes": {"from": "Al0.67Sc0.33N with Ga on 8.33% of the cation sites, as a (0001) film at 0% biaxial strain", "the barrier to uniform reversal by the layered hexagonal structure, in meV per formula unit": {"r²SCAN+rVV10": -162.3, "r²SCAN": -162.6, "PBEsol": -152.4, "LDA": -154.1, "HSE06": -161.0, "methods_agree_on_the_sign": "yes"}, "the barrier on the lowest free path found, in meV per formula unit": {"r²SCAN+rVV10": -21.5, "r²SCAN": -18.0, "PBEsol": -25.4, "LDA": -29.2, "HSE06": -18.8, "methods_agree_on_the_sign": "yes"}, "the polarisation that reverses by the layered hexagonal structure, in μC/cm²": {"r²SCAN+rVV10": -23.5, "r²SCAN": -22.1, "PBEsol": -26.6, "LDA": -28.9, "methods_agree_on_the_sign": "yes"}}, "r²SCAN+rVV10_structure_at_the_top_by_the_layered_hexagonal_structure": {"cell_A": [[10.092, 0.0, 0.0], [0.0, 11.653, 0.0], [0.0, 0.0, 8.782]], "fractional_positions": {"Al": "0.9989 0.0122 0.9760; 0.1614 0.2476 0.9795; 0.9974 0.1622 0.2336; 0.9942 0.0065 0.4800; 0.1583 0.2474 0.4769; 0.9938 0.1683 0.7229; 0.1598 0.9259 0.2308; 0.9914 0.4992 0.4799; 0.9937 0.6696 0.7222; 0.1592 0.9228 0.7248; 0.3310 0.1660 0.2316; 0.5015 0.4096 0.2359; 0.5056 0.2462 0.4768; 0.3354 0.4964 0.9792; 0.5039 0.7445 0.9733; 0.5052 0.9183 0.2325; 0.5091 0.7514 0.4835; 0.5074 0.9143 0.7245; 0.8346 0.2461 0.9787; 0.6694 0.1614 0.2372; 0.6715 0.9985 0.4793; 0.8320 0.2464 0.4784; 0.6722 0.1624 0.7219; 0.8381 0.9237 0.2350; 0.6708 0.4993 0.4796; 0.8318 0.7547 0.4814; 0.6748 0.6700 0.7219; 0.8373 0.9216 0.7209", "Sc": "0.1639 0.4107 0.2293; 0.9980 0.4968 0.9704; 0.1634 0.7569 0.9769; 0.1573 0.7544 0.4778; 0.3336 0.9964 0.9800; 0.5040 0.2494 0.9857; 0.3369 0.9990 0.4775; 0.3294 0.1689 0.7270; 0.5100 0.4153 0.7279; 0.3383 0.6680 0.2283; 0.3330 0.4928 0.4807; 0.3360 0.6702 0.7281; 0.6708 0.9990 0.9781; 0.8282 0.4100 0.2315; 0.8326 0.7576 0.9743; 0.6691 0.6669 0.2334", "Ga": "0.1592 0.4139 0.7247; 0.9972 0.6736 0.2279; 0.8333 0.4125 0.7238; 0.6654 0.4999 0.9798", "N": "0.9979 0.0038 0.2324; 0.1624 0.2339 0.2326; 0.9953 0.1673 0.4801; 0.1492 0.4099 0.4760; 0.9980 0.0064 0.7251; 0.1501 0.2508 0.7257; 0.9980 0.1724 0.9779; 0.1763 0.4091 0.9802; 0.9953 0.5114 0.2312; 0.1601 0.7623 0.2286; 0.9842 0.6612 0.4891; 0.1528 0.9287 0.4777; 0.9968 0.5031 0.7205; 0.1543 0.7597 0.7264; 0.9977 0.6667 0.9640; 0.1521 0.9299 0.9794; 0.3363 0.9994 0.2307; 0.5019 0.2438 0.2376; 0.3320 0.1789 0.4757; 0.5134 0.4077 0.4793; 0.3348 0.9877 0.7270; 0.5137 0.2404 0.7266; 0.3224 0.1714 0.9829; 0.4995 0.4232 0.9847; 0.3429 0.4905 0.2303; 0.5040 0.7617 0.2324; 0.3434 0.6725 0.4805; 0.5156 0.9120 0.4816; 0.3262 0.4932 0.7307; 0.5162 0.7535 0.7259; 0.3426 0.6605 0.9783; 0.5033 0.9017 0.9771; 0.6688 0.9987 0.2368; 0.8336 0.2345 0.2349; 0.6684 0.1624 0.4775; 0.8323 0.4111 0.4792; 0.6707 0.9998 0.7221; 0.8313 0.2453 0.7235; 0.6789 0.1693 0.9828; 0.8227 0.4062 0.9780; 0.6549 0.4933 0.2425; 0.8404 0.7639 0.2358; 0.6708 0.6671 0.4830; 0.8358 0.9200 0.4810; 0.6801 0.5098 0.7182; 0.8331 0.7579 0.7210; 0.6613 0.6623 0.9740; 0.8482 0.9284 0.9771"}}, "run_times": ["one route's r²SCAN+rVV10 relaxations and elastic bands in our DFT code, with starts and steps from PET-MAD (96 atoms): 1,372 s on 8 vCPUs (Intel Xeon).", "a search for paths with PET-MAD, and its r²SCAN+rVV10 saddles in our DFT code, 2 runs (96 atoms): 2,461 to 4,200 s each on 16 vCPUs (Intel Xeon).", "r²SCAN+rVV10 single points in our DFT code, with a search for lower electronic states and Bader charges (96 atoms): 384 s on 8 vCPUs (AMD EPYC).", "the phases, bands and saddle relaxed again in r²SCAN, in our DFT code, with steps from PET-MAD (96 atoms): 345 s on 8 vCPUs (AMD EPYC).", "r²SCAN single points in our DFT code, with a search for lower electronic states (96 atoms): 188 s on 8 vCPUs (AMD EPYC).", "the phases, bands and saddle relaxed again in PBEsol, in our DFT code, with steps from PET-MAD (96 atoms): 318 s on 8 vCPUs (AMD EPYC).", "PBEsol single points in our DFT code, with a search for lower electronic states (96 atoms): 34 s on 8 vCPUs (AMD EPYC).", "the phases, bands and saddle relaxed again in LDA, in our DFT code, with steps from PET-MAD (96 atoms): 1,060 s on 8 vCPUs (Intel Xeon).", "LDA single points in our DFT code, with a search for lower electronic states (96 atoms): 128 s on 8 vCPUs (Intel Xeon).", "HSE06 single points in our DFT code, with a search for lower electronic states (96 atoms): 970 s on 16 vCPUs (Intel Xeon).", "r²SCAN+rVV10 single points in our DFT code, with a search for lower electronic states and Berry phases (96 atoms): 1,071 s on 8 vCPUs (Intel Xeon).", "r²SCAN single points in our DFT code, with a search for lower electronic states and Berry phases (96 atoms): 391 s on 8 vCPUs (AMD EPYC).", "PBEsol single points in our DFT code, with a search for lower electronic states and Berry phases (96 atoms): 126 s on 8 vCPUs (AMD EPYC).", "LDA single points in our DFT code, with a search for lower electronic states and Berry phases (96 atoms): 156 s on 8 vCPUs (Intel Xeon)."]}